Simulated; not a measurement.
{"formula": "SrGa", "space_group": "Cmcm", "property": "orbital make-up of the electronic states", "method": {"name": "r²SCAN, with Löwdin's projections of the states", "program": "our DFT code", "known_error": "In our tests on 61 crystals, our DFT code and VASP agreed within 0.05 eV on a centre and 1 point on a share nine times in ten, but another choice of orbitals often changes a share by 10 to 60% of itself, and typically moves a centre by 0.1 eV, or by 0.3 for an early metal's d and 0.7 for a metal's p."}, "notes": ["Our DFT code projects the states on free atoms' orbitals, made orthogonal by Löwdin's method, and our own script averages over energy, so counts and shares are approximate.", "A shell's centre is the mean energy of the middle 80% of its filled states, over all its element's atoms, and its marks are the means around their 10% and 90% points. Its count includes its share of the bonds, so a formally empty shell has one too.", "Energies are from the Fermi level, and states are counted down to −17 eV. A shell may have gaps between its marks, so its centre is a mean and needn't be a level. Weight in a distant band can pull a mark far out, and the centre too.", "Densities of states are of both spins, and are converged to about 5%, except beside narrow peaks and in dips. Those at the Fermi level are averaged over about 0.1 eV, so beside a steep edge they take in its tail.", "The rest of the states lies in shells that aren't named, such as most elements' outer s, or in no orbital, as between the atoms. Most metals' empty p shells aren't projected on, so their neighbours' counts and shares take in part of that weight.", "The empty d shell of Sr is projected on for the shares, and not for the counts.", "The d shell of Sr is wide enough to take in part of the neighbours' states, so its weight at the Fermi level can be too high."], "structure": {"cell": {"a": 4.801, "b": 11.803, "c": 4.415}, "sites": [["Sr", "4c", 0, 0.1414, 0.25], ["Ga", "4c", 0, 0.4425, 0.25]], "relaxed_in": "r²SCAN", "starting_structure": "a calculated one from the Alexandria database"}, "values": {"filled_shells": {"Ga 4s": {"electrons_per_atom": 1.4, "centre_eV": -5.84, "lower_mark_eV": -7.7, "upper_mark_eV": -2.9}, "Ga 4p": {"electrons_per_atom": 2.9, "centre_eV": -1.43, "lower_mark_eV": -5.0, "upper_mark_eV": -0.2}}, "states_at_the_fermi_level_per_eV_per_atom": 0.8, "mean_states_per_eV_per_atom_in_ranges_from_the_fermi_level": {"−1.5 to 0 eV": 0.73, "−0.3 to 0 eV": 1.0, "0 to 0.3 eV": 0.64, "0 to 1.5 eV": 0.56}, "shares_at_the_fermi_level_percent": {"Ga 4p": 55, "Sr 4d": 36, "Ga 4s": 1, "the rest": 8}, "states_at_the_fermi_level_per_eV_per_atom_of_its_element": {"Sr 4d": 0.57, "Ga 4s": 0.018, "Ga 4p": 0.89}}, "ground_state": {"method": "r²SCAN", "program": "our DFT code", "energy_above_hull_meV_per_atom": 25, "magnetic_order": "none"}, "notes_on_the_results": {"notes": ["Within 1.5 eV of the Fermi level the density of states, per eV and atom and averaged over about 0.1 eV, is highest (1.03) at −0.15 eV. It stays above half of that from −0.72 to +0.42 eV. Within 1.5 eV of the Fermi level it is lowest (0.33) at +0.65 eV."]}, "run_times": {"this_property": ["Our DFT code, r²SCAN single point with density of states, 2 runs (4 atoms, 8×8×8 k-mesh, 15×15×15 k-mesh for the density of states): 12 to 27 s each on 16 vCPUs.", "Of these, the runs added for the analysis of the shells (methods run: r²SCAN) used 3.2 vCPU-minutes.", "Of these, the runs added for the analysis of the Fermi level (methods run: r²SCAN) used 7.2 vCPU-minutes.", "A calculation may also rest on runs that weren't added for it."]}}